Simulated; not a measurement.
{"material": "amorphous Al₃₇Ta₃₅Hf₂₈ oxide", "nominal_atomic_percent": {"Al": 12.37, "Hf": 9.36, "O": 66.56, "Ta": 11.71}, "how_its_cells_were_made": "The learned potential PET-MAD-S 1.6 cooled 6 melts of about 100 atoms (starting temperature 4100 to 4500 K) at 90 to 99 K/ps, with its pressure corrected to DFT's, to 45% of their starting temperature, and then to 300 K in a few ps. VASP, in r²SCAN+rVV10 without spin, then relaxed each glass's atoms and volume at 0 K. Springs kept the hot anions from pairing. So fast a quench leaves more disorder than a real glass has, and the composition may really crystallise or unmix.", "cell": "Number 1 of 6. One cell's values scatter about the glass's.", "atoms_in_the_cell": {"Al": 12, "Hf": 9, "O": 66, "Ta": 12}, "structure": {"method": "A learned potential's quench, last relaxed in r²SCAN+rVV10 by our DFT code.", "cubic_cell_side_angstrom": 11.094, "positions_angstrom": {"Al": [[3.28, 0.23, 3.26], [4.95, 0.99, 6.03], [5.45, 9.33, 7.86], [2.49, 8.32, 10.82], [7.68, 10.75, 6.71], [7.83, 9.78, 9.7], [8.79, 1.82, 4.74], [7.6, 9.32, 3.77], [7.98, 2.78, 2.35], [5.26, 9.49, 2.41], [5.93, 1.02, 2.9], [11.04, 4.29, 1.06]], "Hf": [[2.24, 7.99, 3.34], [6.81, 6.16, 3.32], [0.36, 1.53, 2.96], [3.34, 0.62, 0.27], [10.3, 4.44, 4.73], [10.16, 7.3, 10.68], [4.69, 4.52, 5.96], [7.46, 3.06, 7.15], [7.22, 6.52, 7.78]], "O": [[8.52, 4.37, 8.32], [10.25, 0.28, 1.82], [8.28, 10.03, 8.09], [0.99, 3.84, 8.76], [5.51, 8.76, 0.88], [6.35, 8.13, 3.49], [6.09, 6.29, 1.41], [3.62, 9.5, 3.23], [8.48, 2.43, 0.66], [10.14, 2.63, 9.65], [3.33, 1.02, 6.64], [3.88, 5.88, 7.14], [0.86, 7.89, 10.56], [8.95, 8.73, 10.45], [1.29, 7.29, 7.62], [6.13, 9.19, 9.51], [9.08, 6.86, 1.35], [1.93, 0.79, 4.36], [7.17, 1.89, 8.74], [2.67, 5.98, 3.27], [4.42, 5.55, 0.01], [5.89, 10.76, 6.79], [7.35, 1.78, 3.7], [4.59, 0.19, 1.91], [4.14, 3.96, 1.94], [8.14, 0.23, 10.68], [10.16, 6.53, 8.76], [3.72, 9.21, 7.63], [0.05, 0.43, 10.09], [8.78, 7.1, 6.7], [3.01, 7.51, 1.28], [6.2, 2.26, 1.54], [6.71, 10.49, 2.84], [1.58, 4.78, 0.74], [5.18, 0.92, 10.47], [10.7, 5.0, 2.65], [2.44, 1.83, 10.0], [6.82, 6.61, 9.74], [10.7, 8.95, 6.32], [3.8, 7.65, 9.79], [8.66, 5.91, 4.05], [10.24, 5.07, 10.79], [2.96, 3.53, 5.73], [0.62, 2.98, 4.56], [10.97, 6.56, 4.87], [5.42, 5.3, 4.34], [0.54, 7.58, 2.27], [7.29, 4.4, 2.27], [0.73, 1.54, 7.26], [0.03, 2.54, 1.12], [8.13, 1.28, 6.31], [0.83, 9.48, 3.89], [10.23, 0.62, 4.58], [6.45, 4.89, 6.96], [2.75, 10.01, 10.96], [5.59, 2.63, 6.33], [10.71, 4.98, 6.8], [4.71, 0.91, 4.26], [5.99, 7.83, 7.12], [6.31, 3.67, 10.46], [2.16, 0.98, 1.97], [2.76, 7.8, 5.29], [8.81, 3.46, 5.6], [8.24, 9.96, 5.24], [9.56, 2.75, 3.29], [9.28, 8.7, 3.45]], "Ta": [[10.65, 6.99, 6.76], [3.04, 5.52, 1.51], [10.33, 9.8, 4.74], [0.83, 1.95, 9.1], [9.88, 1.11, 0.21], [3.05, 7.56, 7.07], [6.79, 1.77, 10.55], [1.96, 1.98, 5.85], [5.75, 4.34, 1.01], [5.41, 7.4, 10.74], [10.05, 6.87, 2.89], [10.3, 4.55, 8.88]]}}, "density": {"method": "The volume that VASP's r²SCAN+rVV10 gave after the learned potential's quench.", "known_error": "It was 4% from the measured density (root mean square) in 45 oxide glasses and dense films.", "g_per_cm3": 6.27}, "thermal_conductivity": {"method": "Calculated by the harmonic theory of Allen and Feldman, in r²SCAN+rVV10 without spin, by our plane-wave PAW DFT code. That relaxed the cell's atoms again at its volume, to 0.003 eV/Å, and found its force constants by perturbation theory, at 500 eV and Γ. They were interpolated to 4×4×4 wavevectors, with the long-ranged forces of the Born charges. A mode's diffusivity sums its couplings to the others by the heat flux, and we gave that sum's delta function a Gaussian's standard deviation of 1.2 meV, which is four spacings of the lower half of the modes. The modes have Bose–Einstein statistics, and the structure is frozen at every temperature. Anharmonicity, the long free paths of sound waves, any electrons' heat and a film's interfaces are left out.", "known_error": "It usually reads low, and it failed its check on films. For about 55 bulk oxide glasses at room temperature, it gave a median 0.8 of the measured value, and 0.65 to 1.1 for eight in ten. About a quarter of those were measured as diffusivities, which we multiplied by our own heat capacities. For 19 oxide and nitride films the median was 0.8 too, but that range was 0.5 to 1.6, and it predicted the changes between one laboratory's films no better than assuming none. In–Zn and In–Ga–Zn oxides read 0.45 to 0.75, and no oxide of Hf or Zr could be checked. Other temperatures are nearly unchecked, and the cold values can be much lower still, as Si₃N₄'s was at 100 K.", "at_300_k_w_per_m_k": 0.626, "along_x_y_and_z_at_300_k_w_per_m_k": [0.66, 0.599, 0.62], "by_temperature_w_per_m_k": {"100 K": 0.321, "150 K": 0.433, "200 K": 0.516, "250 K": 0.579, "300 K": 0.626, "400 K": 0.689, "500 K": 0.726, "600 K": 0.749}}, "dielectric_response": {"method": "Perturbation theory in r²SCAN+rVV10 by our DFT code, on a shifted 2×2×2 mesh, with the ions' part from the harmonic modes at Γ. One soft mode can dominate that part in a cell.", "known_error": "These weren't themselves checked against measurements. In 356 oxide cells both constants were a median 2% above those of a method in VASP, whose static constant erred by about 25% against measured oxides. That one was 1.6 to 1.8 times too high for five of nine films with much La or Zr, and only 0.4 to 0.6 of the four highest measured constants, those of Nb₂O₅, SrTa₂O₆, LaLuO₃ and a bismuth borate.", "electronic_dielectric_constant": 3.45, "static_dielectric_constant": 10.6, "mean_born_charges_e": {"Al": 2.97, "Hf": 4.75, "O": -2.12, "Ta": 5.14}}, "run_times": ["r²SCAN+rVV10 relaxation, perturbation theory with a field and Allen–Feldman sums in our DFT code (99 atoms): 561 s on 16 vCPUs (AMD EPYC)."]}